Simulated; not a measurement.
{"formula": "BaGeF6", "space_group": "R-3m", "property": "point defect", "of": {"defect": "Ge vacancy"}, "method": {"name": "r²SCAN supercell at one k-point, searched from several starting structures in PBEsol, corrected for its size, and set against HSE06's band edges", "program": "VASP 6.6.1, with our DFT code for the band edges and the permittivity, and pydefect 0.10.1 for the correction", "known_error": "This sort of defect wasn't checked systematically, but donors' levels deeper than 0.1 eV were 0.4 eV from measured ones on average, and anion vacancies' 0.6 eV; formation energies were 0.5 eV off for Schottky and Frenkel pairs, nearly all in halides, and a like calculation of neutral oxygen vacancies was 0.8 eV off."}, "notes": ["Charges from +2 to −4 were calculated, in a supercell of 64 atoms whose images lie 9.7 Å apart. There, at one mean-value k-point, away from Γ, VASP relaxed 45 defect structures with PBEsol, and then, with r²SCAN, the best at each charge that the defect held. A relaxation stops, often at its first step in the second functional, once it is predicted to gain under 4 meV more in the first or 8 meV in the second, and that gain is counted. One that runs out of steps may have up to 50 meV left. The size correction (after Kumagai and Oba) uses a static permittivity of 7.4 to 7.7 by axis.", "Each charge's spin was chosen at a k-point that splits degenerate levels, and in PBEsol unless another came close there, so a higher one may be the true one. Only the nearest neighbours are listed, so longer bonds may be left out.", "The remaining notes are on the crystal's structure and ground state.", "The gap of a halide in r²SCAN is typically 25 to 35% too narrow, by our tests."], "caution": "Some of these results are doubtful; see the notes after them.", "structure": {"cell": {"a": 7.341, "c": 7.107}, "sites": [["Ba", "3a", 0, 0, 0], ["Ge", "3b", 0, 0, 0.5], ["F", "18h", 0.1137, 0.8863, 0.6515]], "relaxed_in": "r²SCAN", "starting_structure": "a measured one from the Crystallography Open Database"}, "values": {"stable_charges": null, "transition_levels": null, "formation_energy_with_fermi_level_at_valence_band_top_eV": null, "formation_energy_with_fermi_level_in_mid_gap_eV": null}, "ground_state": {"method": "r²SCAN", "program": "our DFT code", "energy_above_hull_meV_per_atom": 0, "magnetic_order": "none"}, "notes_on_the_results": {"notes": ["The band edges are HSE06's, by our DFT code, 8.6 eV apart. Aligned by the mean electrostatic potential, HSE06's valence-band top lies 1.14 eV below r²SCAN's, and its conduction-band bottom 0.42 eV above r²SCAN's, whose gap is 7.00 eV with the supercell's settings. Unless it is said below, a deep level stays put while those edges move, so its depth changes by that edge's shift.", "The defect's levels aren't settled, since at a charge of +2, 0, −1 and −2 a run didn't finish or didn't settle.", "The study goes on without counting those runs of the defect, so none of the numbers below is settled. As the Fermi level rises through the gap, the defect's charge goes from +2 to +1, then 0, then −1, then −3, then −4. (+2/+1) lies 1.40 eV above the valence-band top and 7.16 eV below the conduction-band bottom. (+1/0) lies 1.92 eV above the valence-band top and 6.64 eV below the conduction-band bottom. (0/−1) lies 2.78 eV above the valence-band top and 5.79 eV below the conduction-band bottom. (−1/−3) isn't settled: it comes out 3.49 eV above the valence-band top and 5.07 eV below the conduction-band bottom, but would move towards the trapped hole's level by as much as that one is too deep, divided by its change of charge. The crossing (−1/−4) doesn't depend on that, and lies 4.27 eV above the valence-band top. (−3/−4) lies 5.83 eV above the valence-band top and 2.73 eV below the conduction-band bottom: its hole traps itself on a pair of F that were 3.13 Å apart. That comes from the closed shell's own orbital, counted from the band edge, which avoids the self-interaction that spreads such a carrier. This level moves with that edge, so HSE06's shift is no part of its depth.", "At a charge of −4, its 6 nearest F (at first 1.80 Å away) move about 0.4 Å outwards. At a charge of −1, with three unpaired electrons and 99% of the atoms' spin on six F, its 6 nearest F (at first 1.80 Å away) move about 0.05 Å outwards. At a charge of 0, with two unpaired electrons and 96% of the atoms' spin on three F, one F atom nearby moves 2.3 Å, into the empty site, and then has 2 F at 1.67 to 1.72 Å, while one other F atom moves 2.0 Å. At a charge of +1, with one unpaired electron and 86% of the atoms' spin on two F, one F atom nearby moves 2.3 Å, into the empty site, and then has 1 F at 1.49 Å, while one other F atom moves 2.0 Å, and 4 atoms have between them formed 2 F–F bonds of 1.49 to 1.59 Å. At a charge of +2, one F atom nearby moves 2.6 Å, into the empty site, and then has 1 F at 1.47 Å, while 2 other F atoms move 1.8 Å, and 6 atoms have between them formed 3 F–F bonds of 1.43 to 1.47 Å. At a charge of −3 the defect has the trapped hole. It is shared by two F, which close from 3.13 to 2.03 Å and hold 48% of its orbital each.", "Formation energy, not settled: 2.79 eV with the Fermi level in mid-gap (2.54 eV at the valence-band top and −12.79 eV at the conduction-band bottom), under the conditions of growth that favour the defect most, with a chemical potential, counted from the element at 0 K, of −10.05 eV for Ge, in equilibrium with F₂ gas at 1000 K and 1 bar and solid BaF₂ from the Materials Project. Under the conditions that favour it least, it costs 10.05 eV more. Where the energy is below zero, the defect would form until it had moved the Fermi level.", "At a charge of 0 the defect can capture an electron from the conduction-band bottom, which frees 5.79 eV. Its luminescence isn't settled, since its levels aren't, so these numbers are only for information. The atoms then rearrange, by 17.7 amu^½ Å in mass-weighted distance, and give 3.90 eV to phonons, so the emission peaks at 1.88 eV. Of that relaxation, 0.76 eV is the correction for the cell's size, mostly for the ions' polarisation beyond it. The motion and its forces are only those within the cell. An atom moves by 1.5 Å or more, so that distance is too long if a like site lies nearer. By the forces that set off that motion, the phonons' mean energy is 47 meV, and so the Huang–Rhys factor is 83. That makes the band 1.01 eV wide at half its height in the cold, and 1.19 eV at 300 K. The two states' parabolas cross 0.23 eV up, which is the classical barrier to capture without light. Any error in HSE06's gap passes into these energies.", "At a charge of +2, 0, −1 and −2 at least one starting structure didn't settle, or rearranged the whole cell, and is left out. At a charge of −2 or above, the vacancy's holes can bond the anions around it in many ways. So further starting structures brought those anions together, or moved one towards the empty site. The most promising new structures, if any, were also relaxed in r²SCAN, and count where it finds them clearly lower. A still lower one isn't ruled out. The spin isn't settled, since with no unpaired electrons the charge of 0 lies only about 0.05 eV higher than with two."]}, "run_times": {"this_property": ["Our DFT code, r²SCAN single point (8 atoms, 100 k-points): 8 s on 4 vCPUs (AMD EPYC).", "Our DFT code, HSE06 single point (8 atoms, 54 k-points): 12 s on 16 vCPUs (AMD EPYC).", "Our DFT code, r²SCAN single point with band energies (8 atoms, 160 k-points, bands at 4 k-points): 9 s on 4 vCPUs (AMD EPYC).", "Our DFT code, r²SCAN DFPT Γ-point phonons, permittivity and Born charges with their ground state (8 atoms, 100 k-points, further k-points of its own for the field's response): 12 s on 16 vCPUs (AMD EPYC).", "pydefect, finite-size charge corrections, 46 runs: 2 to 4 s each on 4 vCPUs (AMD EPYC), summing to 2.0 min.", "Its runs, timed or not, include those on the perfect crystal, and any on an element, but not those behind its hull of competing phases."]}}